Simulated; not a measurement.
{"formula": "Ca4Pd3", "space_group": "R-3m", "property": "relaxed structure and formation energy", "method": {"name": "r²SCAN", "program": "dft", "known_error": "On alloys and other crystals with few anions or none in our tests, it missed measured formation enthalpies by 0.05 eV per atom and volumes by 1.5% on average. Its competing phases and elements may have used any of our builds. Put on one zero, their energies agreed within 0.13 meV per atom in nine of ten, but about one magnetic run in fifty ended in another state."}, "notes": ["A learned potential took the relaxation's first steps, and DFT finished it. No distortion of lower symmetry was looked for, except any that an order of spins or orbitals brings, so the crystal may be unstable against one.", "The hull is built from a list of measured and predicted phases of these elements, in the same method. Most of those were relaxed by a learned potential and then loosely by DFT, which in a few left the potential's cell as it was.", "In our tests the cohesive energies of 22 transition metals missed by 0.4 eV per atom on average, and a compound carries its elements' errors in proportion.", "The states at the Fermi level are averaged over about 0.1 eV.", "A label such as Ca1 counts that element's sites, in the structure's order.", "The formation energy is relative to fcc Ca and fcc Pd (ferromagnetic in r²SCAN, unlike the real metal; the moments lower that metal by about 10 meV per Pd atom)."], "caution": "Some of these results are doubtful; see the notes after them.", "structure": {"cell": {"a": 4.961, "c": 24.299}, "sites": [["Ca", "6c", 0, 0, 0.1246], ["Ca", "6c", 0, 0, 0.3749], ["Pd", "3a", 0, 0, 0], ["Pd", "6c", 0, 0, 0.252]], "relaxed_in": "r²SCAN", "before_relaxation": {"source": "a calculated one from the Alexandria database", "space_group": "R-3m", "cell": {"a": 4.994, "c": 24.443}, "sites": [["Ca", "6c", 0, 0, 0.1246], ["Ca", "6c", 0, 0, 0.375], ["Pd", "3a", 0, 0, 0], ["Pd", "6c", 0, 0, 0.2514]]}}, "values": {"formation_energy_eV_per_atom": -0.601, "energy_above_hull_meV_per_atom": 34, "cohesive_energy_eV_per_atom": 3.55, "band_gap_eV": 0.0, "states_at_fermi_level_per_eV_per_atom": 0.44, "unenhanced_sommerfeld_coefficient_mJ_per_K2_per_mol_of_atoms": 1.04, "density_g_per_cm3": 4.61, "volume_Å3_per_atom": 24.67, "magnetic_order": "none", "dimensions_of_bonding": 3, "is_polar": false, "nearest_neighbours_Å": {"Ca–Pd": 2.99}, "neighbours": {"Ca1": "5 Pd (1 at 3.03, 3 at 3.05 and 1 at 3.10 Å) and 6 Ca (3 at 3.50 and 3 at 3.52 Å)", "Ca2": "7 Pd (1 at 2.99, 3 at 3.02 and 3 at 3.04 Å) and 6 Ca (3 at 3.50 and 3 at 3.51 Å)", "Pd1": "8 Ca (2 at 3.03 and 6 at 3.04 Å) and 6 Pd at 3.48 Å", "Pd2": "8 Ca at 2.99 to 3.10 Å and 3 Pd at 3.48 Å"}, "lowest_mixture_of_other_formulas": [{"formula": "Ca3Pd2", "space_group": "R-3", "share_of_atoms": 0.714, "formation_energy_eV_per_atom": -0.621, "structure_is_from": "the Materials Project"}, {"formula": "CaPd", "space_group": "Cmcm", "share_of_atoms": 0.286, "formation_energy_eV_per_atom": -0.67, "structure_is_by_analogy": true}], "energy_above_that_mixture_meV_per_atom": 34}, "notes_on_the_results": {"notes": ["Another structure of this formula, one built by analogy with a form of Ca₄Rh₃, in space group C2/c, lies 29 meV per atom below the crystal. That structure has a formation energy of −0.630 eV per atom and 25.5 Å³ per atom, and is listed with 14 atoms in its primitive cell. On its own mesh of k-points, that structure's gap is zero in r²SCAN.", "The relaxed crystal is itself among the listed phases, one from Alexandria.", "No lower state came from starting with parallel spins."]}, "run_times": {"relaxation_and_ground_state": ["The learned potential PET-MAD, first guess at the structure, which DFT may not use (7 atoms): 15 s on 4 vCPUs (Intel Xeon).", "r²SCAN single point, 5 runs (7 atoms): from 5 s (196 k-points, light settings) to 13 s (196 k-points, spin-polarised, light settings) on 4 vCPUs, summing to 49 s.", "r²SCAN relaxation (7 atoms, 256 k-points, 4 steps): 12 s on 4 vCPUs (AMD EPYC).", "r²SCAN single point with band energies (7 atoms, 256 k-points, bands at 150 k-points): 12 s on 4 vCPUs (AMD EPYC).", "Together these used 5.9 vCPU-minutes."]}}